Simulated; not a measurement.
{"formula": "SnAs3", "space_group": "Pmm2", "property": "electric field gradients and quadrupole couplings", "method": {"name": "r²SCAN", "program": "dft", "known_error": "In our tests on 74 crystals, 83 quadrupole couplings of various elements lay typically 10% from the measured ones, and within 25% four times in five, though small ones can be far off."}, "notes": ["The gradients are for atoms at rest. Vzz is the tensor's principal value of largest size. A coupling is the size of eQVzz/h, for the isotope's tabulated quadrupole moment Q (Stone, IAEA, INDC(NDS)-0833, 2021). A site's number counts its element's sites in the structure's order.", "Spin–orbit coupling is left out, which can move the gradients at and beside Sn. In our tests it moved some heavy elements' by next to nothing, and Bi's in Bi₂Se₃ by over half."], "caution": "Some of these results are doubtful; see the notes after them.", "values": {"sites": {"Sn": {"Vzz_1e21_V_per_m2": 6.45, "asymmetry": 0.05}, "As1": {"Vzz_1e21_V_per_m2": 8.17, "asymmetry": 0.81, "Vzz_axis": "along a", "isotope": "75As", "quadrupole_coupling_size_MHz": 61.5, "highest_NQR_line_MHz": 33.9}, "As2": {"Vzz_1e21_V_per_m2": 14.6, "asymmetry": 0.64, "Vzz_axis": "along b (towards a neighbouring As)", "isotope": "75As", "quadrupole_coupling_size_MHz": 110, "highest_NQR_line_MHz": 58.4}, "As3": {"Vzz_1e21_V_per_m2": 6.22, "asymmetry": 0.26, "Vzz_axis": "along a", "isotope": "75As", "quadrupole_coupling_size_MHz": 46.8, "highest_NQR_line_MHz": 23.6}}}, "structure": {"cell": {"a": 3.878, "b": 5.532, "c": 4.343}, "sites": [["Sn", "1a", 0, 0, 0], ["As", "1b", 0, 0.5, 0.1375], ["As", "1c", 0.5, 0, 0.5709], ["As", "1d", 0.5, 0.5, 0.5084]], "relaxed_in": "r²SCAN", "starting_structure": "a calculated one from the Alexandria database"}, "ground_state": {"method": "r²SCAN", "program": "dft", "energy_above_hull_meV_per_atom": 78, "magnetic_order": "none"}, "notes_on_the_results": {"notes": ["By Löwdin's projections, As1's p orbital along the axis of Vzz holds 1.00 electrons, and the two across it 1.15 each on average; As2's p orbital along the axis of Vzz holds 1.03 electrons, and the two across it 1.21 each on average; As3's p orbital along the axis of Vzz holds 0.97 electrons, and the two across it 1.10 each on average. These counts move charge from anions to cations, so they compare only between sites with like neighbours, and to about 0.03 electron. In our tests an imbalance of under 0.2 electron followed the gradient poorly.", "At Sn, a coarser mesh of k-points may change the gradient by up to a quarter, or by 0.04 × 10²¹ V/m² where it is small.", "Where the asymmetry is near 1, Vzz's sign and axis say little.", "The remaining notes are on the crystal's structure and ground state.", "Another structure of this formula, one built by analogy with a form of SnP₃, in space group R-3m, lies 78 meV per atom below the crystal."]}, "run_times": {"this_property": ["r²SCAN single point with electric field gradients, 2 runs (4 atoms): 26 s (4,200 k-points) and 38 s (10,584 k-points) on 16 vCPUs (Intel Xeon).", "r²SCAN single point (4 atoms, 2,288 k-points): 75 s on 4 vCPUs (Intel Xeon).", "Together these used 22 vCPU-minutes."]}}